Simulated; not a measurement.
{"formula": "Nb2Fe3Pt4", "space_group": "C2/m", "property": "Bader charges", "method": {"name": "r²SCAN, with Bader's analysis of the density", "program": "our DFT code", "known_error": "In our tests on over 100 crystals, our DFT code's and VASP's mean charges of an element differed by 0.01 e in the median, and by about 0.3 e at most, in perchlorates, where our DFT code's match a calculation with all the electrons."}, "notes": ["Sites are numbered by element in the order of the structure's list, and are given only where an element's atoms differ by 0.05 e or more.", "A Bader charge is not an oxidation state: in a salt it's usually smaller, and in an alloy it also counts how the atoms share the space.", "Our own script averages the atoms' charges, and gives any maximum of the density on a bond between two like atoms of a non-metal or metalloid to those atoms.", "Electrons between the atoms, as in an electride, count as an atom's unless the density has a maximum there.", "The values leave out spin–orbit coupling.", "The remaining notes are on the crystal's structure and ground state.", "r²SCAN puts the magnetic metals Cr, Fe and Co too low in energy beside many of their compounds, so one that has been made can seem unstable, most of all where that element is among its competing phases.", "r²SCAN can give a metal moments that are too large, or that the real one lacks, and can choose the wrong order."], "structure": {"cell": {"a": 8.82, "b": 3.867, "c": 8.244, "beta": 109.14}, "sites": [["Nb", "4i", 0.3299, 0, 0.7752], ["Fe", "2a", 0, 0, 0], ["Fe", "4i", 0.3383, 0, 0.4466], ["Pt", "4i", 0.0096, 0, 0.3363], ["Pt", "4i", 0.3348, 0, 0.1123]], "relaxed_in": "r²SCAN", "starting_structure": "a calculated one from the Alexandria database"}, "values": {"mean_charges_e": {"Nb": 1.38, "Fe": 0.42, "Pt": -1.0}, "charges_of_unlike_sites_e": {"Fe1": 0.48, "Fe2": 0.39, "Pt1": -1.04, "Pt2": -0.96}, "mean_basin_volumes_Å3": {"Nb": 12.6, "Fe": 11.2, "Pt": 18.5}}, "ground_state": {"method": "r²SCAN", "program": "our DFT code", "energy_above_hull_meV_per_atom": 72, "magnetic_order": "ferromagnetic"}, "run_times": {"this_property": ["Our DFT code, r²SCAN single point with Bader charges (9 atoms, 675 k-points, spin-polarised): 63 s on 16 vCPUs (AMD EPYC)."]}}